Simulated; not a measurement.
{"formula": "GdBi3O4Br4", "space_group": "P4mm", "property": "relaxed structure and formation energy", "method": {"name": "r²SCAN+rVV10", "program": "dft", "known_error": "On layered crystals in our tests, it missed measured formation enthalpies by 0.08 eV per atom and volumes by 1.9% on average. Its competing phases and elements may have used any of our builds. Put on one zero, their energies agreed within 0.13 meV per atom in nine of ten, but about one magnetic run in fifty ended in another state."}, "notes": ["A learned potential took the relaxation's first steps, and DFT finished it. No distortion of lower symmetry was looked for, except any that an order of spins or orbitals brings, so the crystal may be unstable against one.", "The values with spin–orbit coupling rest on a further run, with no atom moved and the spins started along c. All the others leave it out. In our tests on four compounds of Pb, formation energies lay 0.12 eV per atom below measured enthalpies on average without the coupling, and 0.03 below with it.", "The hull is built from a list of measured and predicted phases of these elements, in the same method. Most of those were relaxed by a learned potential and then loosely by DFT, which in a few left the potential's cell as it was.", "Without spin–orbit coupling, which lowers free atoms of Tl, Pb, Bi and Po, the cohesive energy is too high.", "A label such as Bi1 counts that element's sites, in the structure's order.", "Our list of phases has no other structure of this formula, so none was compared.", "Its gap is called direct or indirect in the zone of the magnetic cell, which is twice as large as the crystal's primitive cell and folds its bands.", "Without spin–orbit coupling, a wide gap in r²SCAN+rVV10 of an oxide of Bi is typically within about 10% of the measured edge of absorption.", "With spin–orbit coupling a gap in r²SCAN+rVV10 is usually too narrow, so it needn't be nearer the real one than the gap without.", "r²SCAN+rVV10 can choose the wrong magnetic order, or give one to a crystal that really has none."], "caution": "Some of these results are doubtful; see the notes after them.", "values": {"formation_energy_eV_per_atom": -1.77, "energy_above_hull_meV_per_atom": 3, "cohesive_energy_eV_per_atom": 4.21, "band_gap_eV": 2.4, "gap_is_direct": false, "least_direct_gap_eV": 2.78, "density_g_per_cm3": 7.81, "volume_Å3_per_atom": 20.7, "magnetic_order": "antiferromagnetic", "kind_of_order_is_decided_in_this_method": true, "net_moment_μB_per_formula_unit": 0.0, "formation_energy_with_spin_orbit_eV_per_atom": -1.652, "band_gap_with_spin_orbit_eV": 2.01, "dimensions_of_bonding": 2, "is_polar": true, "nearest_neighbours_Å": {"Gd–O": 2.28, "Bi–O": 2.31, "Bi–Br": 3.16, "Gd–Br": 3.16}, "neighbours": {"Gd": "4 O at 2.28 Å and 4 Br at 3.16 Å [2 more Br at 4.00 to 4.07 Å]", "Bi1, Bi2 and Bi3": "4 O at 2.31 to 2.33 Å and 4 Br at 3.16 to 3.19 Å", "O1": "2 Gd at 2.28 Å and 2 Bi at 2.31 Å", "O2": "4 Bi (2 at 2.31 and 2 at 2.33 Å)", "Br1 and Br2": "4 Bi at 3.19 Å", "Br3": "4 Bi at 3.16 Å", "Br4": "4 Gd at 3.16 Å"}, "shortest_distances_of_other_pairs_Å": {"Gd–Bi": 3.66, "Bi–Bi": 3.73, "Gd–Gd": 3.91}, "lowest_mixture_of_other_formulas": [{"formula": "BiOBr", "space_group": "P4/nmm", "share_of_atoms": 0.75, "formation_energy_eV_per_atom": -1.293, "structure_is_from": "the Materials Project"}, {"formula": "GdOBr", "space_group": "P4/nmm", "share_of_atoms": 0.25, "formation_energy_eV_per_atom": -3.216, "structure_is_from": "the Materials Project"}], "energy_above_that_mixture_meV_per_atom": 3}, "structure": {"cell": {"a": 3.912, "c": 16.231}, "sites": [["Gd", "1a", 0, 0, 0], ["Bi", "1a", 0, 0, 0.4982], ["Bi", "1b", 0.5, 0.5, 0.1478], ["Bi", "1b", 0.5, 0.5, 0.6519], ["O", "2c", 0.5, 0, 0.0719], ["O", "2c", 0.5, 0, 0.5759], ["Br", "1a", 0, 0, 0.2463], ["Br", "1a", 0, 0, 0.7494], ["Br", "1b", 0.5, 0.5, 0.4044], ["Br", "1b", 0.5, 0.5, 0.9053]], "relaxed_in": "r²SCAN+rVV10", "before_relaxation": {"source": "a calculated one, made by putting other elements into a structure from the Materials Project or the Crystallography Open Database and relaxing it with the learned potential PET-OMat", "space_group": "P4mm", "cell": {"a": 3.934, "c": 18.826}, "sites": [["Gd", "1a", 0, 0, 0], ["Bi", "1a", 0, 0, 0.4882], ["Bi", "1b", 0.5, 0.5, 0.129], ["Bi", "1b", 0.5, 0.5, 0.6235], ["O", "2c", 0.5, 0, 0.0616], ["O", "2c", 0.5, 0, 0.5559], ["Br", "1a", 0, 0, 0.2159], ["Br", "1a", 0, 0, 0.7099], ["Br", "1b", 0.5, 0.5, 0.4019], ["Br", "1b", 0.5, 0.5, 0.9126]]}}, "notes_on_the_results": {"notes": ["The crystal's relaxation moved far from the starting structure.", "Through its 4 O and 4 Br, Gd shares faces with 4 Gd, edges with 4 Bi, and corners with 4 Gd. Through their 4 O and 4 Br, Bi1 and Bi3 each share faces with 4 Bi, edges with 4 Bi, and corners with 4 Bi. Through its 4 O and 4 Br, Bi2 shares faces with 4 Bi, edges with 4 Gd, and corners with 4 Bi.", "The strongest bonds, judged by their lengths, form layers, and the shortest contact between those is Br–Br at 3.75 Å.", "The formation energy is relative to ferromagnetic hcp Gd, rhombohedral Bi, O₂ molecules and solid Br₂."]}, "run_times": {"relaxation_and_ground_state": ["r²SCAN+rVV10 single point, 11 runs (spin-polarised): from 14 s (12 atoms, 98 k-points, light settings) to 36 s (24 atoms, 18 k-points, light settings) on 4 vCPUs, summing to 4.1 min.", "r²SCAN+rVV10 single point, 5 runs (spin-polarised, light settings): from 9 s (24 atoms, 32 k-points) to 20 s (24 atoms, 50 k-points) on 16 vCPUs (Intel Xeon), summing to 74 s.", "r²SCAN+rVV10 relaxation, 5 runs (spin-polarised): from 16 s (12 atoms, 32 k-points, 2 steps) to 29 s (12 atoms, 200 k-points, 2 steps) on 16 vCPUs (Intel Xeon), summing to 2.0 min.", "r²SCAN+rVV10 single point with band energies, 3 runs (24 atoms, spin-polarised): from 19 s (25 k-points, bands at 10 k-points) to 35 s (100 k-points, bands at 10 k-points) on 16 vCPUs (Intel Xeon), summing to 81 s.", "r²SCAN+rVV10+SOC single point with band energies, 2 runs (24 atoms, 25 k-points): 39 s (bands at 10 k-points) and 61 s (with a search for the band edges over many further k-points) on 16 vCPUs (Intel Xeon).", "Together these used 1.9 vCPU-hours."]}}